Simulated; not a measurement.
{"formula": "K2InNpCl6", "space_group": "C2/m", "property": "magnetic ground state among collinear orders", "method": {"name": "r²SCAN+rVV10", "program": "dft", "known_error": "On compounds of Ce, Yb and the actinides in our tests, it told rightly whether a magnet has a net moment or is an antiferromagnet in 29 of 41, and gave moments to 30 of 43 that have no magnetic order."}, "notes": ["The moments are spins alone, and a site's is that within a sphere whose radius is about 0.4 of its atom's shortest bond.", "The values with spin–orbit coupling rest on a further run, with no atom moved and the spins started along c. All the others leave it out. A small change in an actinide's spin doesn't show that the coupling matters little.", "A partly filled 5f shell has several states in r²SCAN, and a calculation can end in one that is up to 0.1 eV per atom above the lowest, with another gap and another ranking of the magnetic orders.", "The moments on neptunium are the spins alone, without the orbital moment, which opposes the spin and is usually as large or larger. The real moments on neptunium, and their order, may be quite different, or they may vanish.", "r²SCAN puts the filled 5f levels of neptunium too high and the empty ones too low, so the real gap may be much wider than r²SCAN's, as it was by 1.5 to 2 eV in our tests of three dioxides.", "With spin–orbit coupling a gap in r²SCAN+rVV10 is usually too narrow, so it needn't be nearer the real one than the gap without."], "caution": "Some of these results are doubtful; see the notes after them.", "values": {"magnetic_order": "ferromagnetic", "kind_of_order_is_decided_in_this_method": false, "net_moment_μB_per_formula_unit": 4.0, "magnetisation_T": 0.14, "site_moments_μB": {"Np": 3.68}, "with_spin_orbit": {"sizes_of_spin_moments_μB": {"Np": 3.55}, "net_spin_moment_μB_per_formula_unit": 3.88}, "without_it_on_the_same_k_points": {"sizes_of_spin_moments_μB": {"Np": 3.68}, "net_spin_moment_μB_per_formula_unit": 4.0}}, "structure": {"cell": {"a": 13.214, "b": 7.65, "c": 7.818, "beta": 123.08}, "sites": [["K", "4i", 0.2483, 0, 0.7209], ["In", "2a", 0, 0, 0], ["Np", "2d", 0, 0.5, 0.5], ["Cl", "4i", 0.2756, 0, 0.1421], ["Cl", "8j", 0.0834, 0.2543, 0.353]], "relaxed_in": "r²SCAN+rVV10", "starting_structure": "a calculated one from the Alexandria database"}, "ground_state": {"method": "r²SCAN+rVV10", "program": "dft", "energy_above_hull_meV_per_atom": 100}, "notes_on_the_results": {"notes": ["By their coarse meshes of k-points, the list's energies can be several meV off.", "The magnetic order is undecided, since the lowest states are too close to rank with confidence. One of them has opposed spins and no net moment, and the values are for another.", "This is the lowest state found from seven collinear starts. The list's distances and energies, per Np, are from rougher runs with fewer k-points, on the structure relaxed from parallel spins. With the full k-points, and relaxed only where that promised a gain, the best other state lies 0.1 meV per Np higher. The list leaves out further states, from +29 up."]}}